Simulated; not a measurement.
{"material": "HfO2 with Ga on 9.38% of the cation sites and P on 9.38% of the cation sites, stress-free", "series": ["Fluorite oxides with 3 Ga on cation sites and 3 P on cation sites, in a cell of 32 formula units, stress-free: the host changes", "HfO2 with 3 X on cation sites and 3 P on cation sites, in a cell of 32 formula units, stress-free: the element X changes", "HfO2 with n Ga on cation sites and n P on cation sites, in a cell of 32 formula units, stress-free: the number n changes"], "method": "Plane-wave PAW DFT in our DFT code, with static nuclei, in a neutral periodic cell of 32 formula units, Hf26Ga3P3O64. Structures were searched with the learned potential PET-MAD, which also proposed the steps, and relaxed on r²SCAN+rVV10's forces at the k-point (¼, ¼, ¼). Values in r²SCAN, PBEsol and LDA are each relaxed again in that functional, on its own lattice, and HSE06's are single points on the r²SCAN+rVV10 structures. Energies, gaps and charges are taken on four k-points that include Γ, after a search for lower electronic states, which also tries spin in the main method, and in the others if the gap is narrow. A gap is between the last filled and the first empty level there, a defect's included. The smooth cutoff is centred at 570 eV, or 510 eV in HSE06. The cell's edges are free and its angles held, but for the monoclinic phase's own. The polar phase's long axis is a, its polar and spacer layers alternate along b, and its polar axis is c. Space groups are those of the pure oxides. Each phase was tested for a plateau by relaxing its atoms further, towards 0.001 eV/Å, and then its cell if they moved, and any fall of over 0.5 meV per formula unit was kept. The cations are in one fixed quasi-random arrangement. Coordinations are Hoppe's effective ones, with their weighted bond lengths. The search for the tetragonal phase leans against forms in which Hf and Zr lose their eighth bond, and of two searches for a sevenfold phase, one that keeps it whole is preferred to one that half collapses. Two cells' levels are lined up by the mean electrostatic potential at their O atoms. There is no vibrational, surface or interface energy.", "known_errors": ["The checks against measurements give mean differences, for r²SCAN+rVV10 unless another method is named. Our marks were set beforehand. A value's is in brackets, and changes between compositions or stresses have to be within 50% of their size, with 80% going the right way.", "The polar phase's lattice constants, against measured ones of HfO2 with Ce, Y or Zr and of ZrO2: 0.6% off on 16 values (mark 1%). This met our marks.", "The HSE06 gap, against a film of Hf0.5Zr0.5O2: 6% too high on 1 value (mark 10%). This met our marks.", "The tetragonal phase's energy over the monoclinic's at 0 K, against the heats of that change in hot HfO2 and ZrO2: 28% too high on 2 values (mark 30%); the change is 98% off. This missed our marks.", "Whether the dopants with which one lab found a high remanent polarisation (Y, La, Sr, Ba, Nd, Sm and Er) favour polar over monoclinic HfO2, at 6.25%, more than those with a low one (Al, Ga, In, Mg, Co and Ni): 42 of 42 pairs go the right way. This met our marks. The order within either group wasn't tested.", "Which way HfO2's phases move with more Y, Sr, Ba, Mg or Ce, against experiment: 5 of 6 go the right way. This met our marks. The wrong one is Mg's.", "Other dopants weren't checked, nor the effects of vacancies or strain.", "VASP's r²SCAN+rVV10 differs by 6% on 23 energies (of 36 meV per formula unit on average).", "In undoped crystals, on 33 energies (of 47 meV per formula unit on average), the differences from the RPA are 6% for r²SCAN+rVV10, 33% for r²SCAN, 13% for PBEsol, 35% for LDA and 50% for HSE06.", "A doped cell's stress-free phases are searched twice, the second time harder. So a lower form may remain.", "Another quasi-random arrangement of the dopants changed 84 energies between phases by 24% on average, and 28 meV per formula unit at most."], "energy_over_the_monoclinic_phase_meV_per_formula_unit": {"antipolar orthorhombic (Pbca)": {"r²SCAN+rVV10": 159.0, "r²SCAN": 180.1, "PBEsol": 164.6, "LDA": 153.6, "HSE06": 195.1, "methods_agree_on_the_sign": "yes"}}, "lowest_of_these": {"r²SCAN+rVV10": "monoclinic", "r²SCAN": "monoclinic", "PBEsol": "monoclinic", "LDA": "monoclinic", "HSE06": "monoclinic", "note": "In r²SCAN+rVV10 a cell that isn't counted as its phase lies lower still: the tetragonal start's end."}, "r²SCAN+rVV10_over_the_polar_phase_in_two_other_quasi_random_arrangements_searched_once_meV_per_formula_unit": ["no polar phase was found", "no polar phase was found"], "phases": {"polar orthorhombic (Pca2₁)": {"search": "PET-MAD relaxed 27 starts, of which 0 kept this phase, and r²SCAN+rVV10 refined 2.", "not_found": "In r²SCAN+rVV10 it distorted past our own limits for counting it as that phase, or changed its variant. It ended 0.38 Å rms from the pure polar phase, with 7 atoms over 0.7 Å from its sites, and 42% of the way to the Pbcn phase. That end lies at +60.2 meV per formula unit from the monoclinic phase."}, "monoclinic (P2₁/c)": {"search": "PET-MAD relaxed 91 starts, of which 91 kept this phase, and r²SCAN+rVV10 refined 4.", "r²SCAN+rVV10": {"a_b_c_A": [5.333, 5.167, 5.063], "angles_deg": [90.0, 90.0, 101.0], "volume_per_cation_site_A3": 34.24, "by_element": {"Ga": {"coordination": 5.1, "bond_A": 1.971, "bader_charge_e": 2.01}, "Hf": {"coordination": 6.3, "bond_A": 2.109, "bader_charge_e": 2.72}, "P": {"coordination": 4.0, "bond_A": 1.551, "bader_charge_e": 3.87}, "O": {"coordination": 2.8, "bond_A": 1.988, "bader_charge_e": -1.38}}}, "r²SCAN": {"a_b_c_A": [5.352, 5.185, 5.075], "angles_deg": [90.0, 90.0, 101.1]}, "PBEsol": {"a_b_c_A": [5.332, 5.169, 5.075], "angles_deg": [90.0, 90.0, 101.3]}, "LDA": {"a_b_c_A": [5.278, 5.117, 5.035], "angles_deg": [90.0, 90.0, 101.3]}, "gap_eV": {"r²SCAN+rVV10": 4.36, "r²SCAN": 4.38, "PBEsol": 3.75, "LDA": 3.71, "HSE06": 5.51}}, "antipolar orthorhombic (Pbca)": {"search": "PET-MAD relaxed 67 starts, of which 53 kept this phase, and r²SCAN+rVV10 refined 5.", "r²SCAN+rVV10": {"a_b_c_A": [5.194, 4.955, 5.092], "volume_per_cation_site_A3": 32.76, "by_element": {"Ga": {"coordination": 5.0, "bond_A": 1.971, "bader_charge_e": 2.0}, "Hf": {"coordination": 6.4, "bond_A": 2.118, "bader_charge_e": 2.73}, "P": {"coordination": 3.9, "bond_A": 1.567, "bader_charge_e": 3.81}, "O": {"coordination": 2.8, "bond_A": 2.0, "bader_charge_e": -1.38}}}, "r²SCAN": {"a_b_c_A": [5.213, 4.975, 5.109]}, "PBEsol": {"a_b_c_A": [5.198, 4.96, 5.091]}, "LDA": {"a_b_c_A": [5.142, 4.91, 5.044]}, "gap_eV": {"r²SCAN+rVV10": 4.08, "r²SCAN": 4.12, "PBEsol": 3.47, "LDA": 3.45, "HSE06": 5.22}}, "tetragonal (P4₂/nmc)": {"search": "PET-MAD relaxed 59 starts, of which 25 kept this phase, and r²SCAN+rVV10 refined 6.", "not_found": "In r²SCAN+rVV10 it distorted past our own limits for counting it as that phase. It ended 0.45 Å rms from the pure tetragonal phase, with 12 atoms over 0.7 Å from its sites, and 19% of the way to the monoclinic phase. That end lies at -25.6 meV per formula unit from the monoclinic phase."}, "non-polar orthorhombic (Pbcn)": {"search": "PET-MAD relaxed 59 starts, of which 57 kept this phase, and r²SCAN+rVV10 refined 3.", "not_found": "In r²SCAN+rVV10 it relaxed to a structure nearer to the tetragonal phase. It ended 0.42 Å rms from the pure tetragonal phase, with 5 atoms over 0.7 Å from its sites, and 23% of the way to the monoclinic phase. That end lies at +29.7 meV per formula unit from the monoclinic phase."}}, "r²SCAN+rVV10_structure_of_the_polar_start's_end": {"cell_A": [[10.576, 0.0, 0.0], [0.0, 9.927, 0.0], [0.0, 0.0, 10.009]], "fractional_positions": {"Ga": "0.0182 0.9996 0.0024; 0.5009 0.2606 0.2863; 0.5142 0.4963 0.5208", "Hf": "0.0087 0.0054 0.5069; 0.9937 0.2418 0.2561; 0.9861 0.2418 0.7566; 0.0303 0.5156 0.9968; 0.0018 0.4994 0.4964; 0.9891 0.7715 0.2615; 0.9795 0.7459 0.7436; 0.2357 0.0174 0.2584; 0.2267 0.0231 0.7738; 0.2775 0.2737 0.0273; 0.2663 0.2537 0.5068; 0.2355 0.5143 0.7348; 0.2734 0.7456 0.0016; 0.2514 0.7219 0.4818; 0.5116 0.0193 0.0308; 0.5014 0.0017 0.5107; 0.4864 0.2434 0.7664; 0.5503 0.5023 0.0197; 0.4751 0.7386 0.2634; 0.7260 0.9996 0.2705; 0.7355 0.9874 0.7811; 0.7739 0.2383 0.0092; 0.7570 0.2355 0.5215; 0.7388 0.5098 0.7571; 0.7825 0.7383 0.0106; 0.7423 0.7186 0.4977", "P": "0.2073 0.5049 0.2540; 0.4235 0.7978 0.7619; 0.7347 0.4718 0.2657", "O": "0.1594 0.1690 0.1485; 0.1086 0.1383 0.3869; 0.1386 0.1473 0.6350; 0.0953 0.1316 0.8883; 0.0768 0.4227 0.1879; 0.1840 0.4103 0.3987; 0.0801 0.4050 0.6623; 0.1887 0.4115 0.9148; 0.1824 0.6161 0.1261; 0.0945 0.6199 0.3556; 0.1223 0.6478 0.6154; 0.1264 0.6501 0.8698; 0.0729 0.9210 0.1656; 0.1521 0.8827 0.4000; 0.0688 0.9108 0.6764; 0.1749 0.9007 0.9282; 0.4119 0.1557 0.1580; 0.3494 0.0967 0.4068; 0.3912 0.0960 0.6558; 0.3509 0.1256 0.9077; 0.3089 0.4099 0.1824; 0.4304 0.3474 0.4330; 0.3235 0.3393 0.6846; 0.4364 0.3691 0.9285; 0.4372 0.6520 0.0840; 0.3149 0.6116 0.3207; 0.3605 0.5800 0.5818; 0.3835 0.6573 0.8222; 0.3292 0.8753 0.1519; 0.4037 0.8396 0.4254; 0.3062 0.8401 0.6767; 0.4178 0.8791 0.8944; 0.6599 0.1259 0.1305; 0.6005 0.1381 0.3881; 0.6404 0.0985 0.6363; 0.6013 0.1327 0.8886; 0.5920 0.3903 0.1893; 0.6931 0.3946 0.3990; 0.5883 0.3664 0.6482; 0.6831 0.3863 0.9129; 0.6973 0.5877 0.1549; 0.5784 0.6261 0.3872; 0.6363 0.6083 0.6237; 0.6436 0.6349 0.9026; 0.5667 0.8976 0.1895; 0.6581 0.8910 0.4359; 0.5387 0.8441 0.6846; 0.6701 0.8998 0.9496; 0.9127 0.1227 0.1152; 0.8574 0.1035 0.3772; 0.8893 0.1087 0.6267; 0.8462 0.1252 0.8653; 0.8268 0.3712 0.1883; 0.9322 0.3285 0.4356; 0.8295 0.3472 0.6770; 0.9390 0.3490 0.9347; 0.9407 0.6534 0.1080; 0.8309 0.5782 0.3520; 0.8820 0.6049 0.6147; 0.8811 0.6063 0.8713; 0.8183 0.8472 0.1877; 0.9129 0.8322 0.4393; 0.8030 0.8288 0.6782; 0.9160 0.8675 0.9114"}}, "run_times": ["one phase's search with PET-MAD, and its r²SCAN+rVV10 relaxations in our DFT code, 20 runs (96 atoms): 210 to 2,069 s each on 8 vCPUs (AMD EPYC, AMD EPYC 9755, Intel Xeon, Intel Xeon 6975P-C).", "tighter r²SCAN+rVV10 relaxations of the phases in our DFT code, 6 runs (96 atoms): 66 to 100 s each on 8 vCPUs (AMD EPYC 9755).", "r²SCAN+rVV10 single points in our DFT code, with a search for lower electronic states and Bader charges (96 atoms): 973 s on 8 vCPUs (AMD EPYC 9755).", "the phases, bands and saddle relaxed again in r²SCAN, in our DFT code, with steps from PET-MAD (96 atoms): 129 s on 8 vCPUs (AMD EPYC 9755).", "tighter r²SCAN relaxations of the phases in our DFT code (96 atoms): 162 s on 8 vCPUs (AMD EPYC 9755).", "r²SCAN single points in our DFT code, with a search for lower electronic states (96 atoms): 206 s on 8 vCPUs (AMD EPYC 9755).", "the phases, bands and saddle relaxed again in PBEsol, in our DFT code, with steps from PET-MAD (96 atoms): 125 s on 8 vCPUs (Intel Xeon 6975P-C).", "tighter PBEsol relaxations of the phases in our DFT code (96 atoms): 149 s on 8 vCPUs (AMD EPYC 9755).", "PBEsol single points in our DFT code, with a search for lower electronic states (96 atoms): 60 s on 8 vCPUs (AMD EPYC 9755).", "the phases, bands and saddle relaxed again in LDA, in our DFT code, with steps from PET-MAD (96 atoms): 120 s on 8 vCPUs (AMD EPYC 9755).", "tighter LDA relaxations of the phases in our DFT code (96 atoms): 123 s on 8 vCPUs (AMD EPYC 9755).", "LDA single points in our DFT code, with a search for lower electronic states (96 atoms): 53 s on 8 vCPUs (AMD EPYC 9755).", "HSE06 single points in our DFT code, with a search for lower electronic states (96 atoms): 22 s on one H100."]}